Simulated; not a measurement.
{"formula": "W7MoSe16", "space_group": "P-6m2", "property": "point defect", "of": {"defect": "N on Se's site", "site": ["Se", "6n", 0.8333, 0.1667, 0.1267]}, "method": {"name": "HSE06 supercell at one k-point, with the atoms held where r²SCAN+rVV10 left them after a search in PBEsol, and corrected for its size", "program": "VASP 6.6.1, with our DFT code for the band gap and the permittivities, and pydefect 0.10.1 for the correction", "known_error": "Only two deep acceptors' levels were checked, which were 0.06 and 0.13 eV deeper than measured."}, "notes": ["Charges from +1 to −1 were calculated, in a supercell of 72 atoms whose images lie 11.4 Å apart. There, at one mean-value k-point, away from Γ, VASP relaxed eight defect structures with PBEsol, and then, with r²SCAN+rVV10, the best at each charge that the defect held. A relaxation stops, often at its first step in the second functional, once it is predicted to gain under 4 meV more in the first or 8 meV in the second, and that gain is counted. One that runs out of steps may have up to 50 meV left. The size correction (after Kumagai and Oba) uses a static permittivity of 6.4 to 14.8 by axis. Of three sites it is on the one that is lowest at a charge of −1, by 0.01 and 0.03 eV in PBEsol. Its other charges were started only there, and on another site its levels may differ. Of the four sites that Se has, only three were calculated.", "Only the nearest neighbours are listed, so longer bonds may be left out."], "caution": "Some of these results are doubtful; see the notes after them.", "structure": {"cell": {"a": 6.602, "c": 13.143}, "sites": [["W", "1a", 0, 0, 0], ["W", "3j", 0.5, 0.5, 0], ["W", "3k", 0.8327, 0.1673, 0.5], ["Mo", "1d", "1/3", "2/3", 0.5], ["Se", "2g", 0, 0, 0.3737], ["Se", "2h", "1/3", "2/3", 0.1267], ["Se", "6n", 0.5001, 0.4999, 0.3734], ["Se", "6n", 0.8333, 0.1667, 0.1267]], "relaxed_in": "r²SCAN+rVV10", "starting_structure": "an ordered model of a disordered alloy, made by putting other elements into a structure from the Materials Project or the Crystallography Open Database and relaxing it with the learned potential PET-OMat"}, "values": {"host_band_gap_eV": 1.48, "stable_charges": [0, -1], "transition_levels": [{"charges": "0/-1", "above_valence_band_eV": null, "below_conduction_band_eV": null}]}, "ground_state": {"method": "r²SCAN+rVV10", "program": "our DFT code", "energy_above_hull_meV_per_atom": 0, "magnetic_order": "none"}, "notes_on_the_results": {"notes": ["VASP then ran HSE06 on two of the defect's structures and on the perfect cell, with the atoms held. Those are the states that were stable in r²SCAN or might become so, and the hybrid hasn't tested any other charge. The valence-band top is the perfect cell's highest level, moved by r²SCAN's step from its k-point to the true top, and the gap of 1.5 eV is HSE06's by our DFT code. These values leave out spin–orbit coupling, which narrows the ground state's gap by 0.07 eV.", "A carrier is widely spread in the hybrid. In so small a cell its exchange with itself and the size correction then make its level too deep, so that isn't settled. In our tests such acceptors came out 0.15 to 0.35 eV deeper than measured.", "As the Fermi level rises through the gap, the defect's charge goes from 0 to −1. (0/−1) isn't settled, and came out 0.55 eV above the valence-band top and 0.93 eV below the conduction-band bottom. No positive state was found to be stable in the gap.", "Counting from the valence-band top, the study from r²SCAN+rVV10's energies, in the same gap, has (0/−1) at 0.33 eV.", "At a charge of −1, it has 3 W at 2.02 Å, where Se had 3 W at 2.53 Å, and lies 0.7 Å off the site. At a charge of 0, with one unpaired electron and 57% of the atoms' spin on one N and four W, it has 3 W at 2.01 Å, where Se had 3 W at 2.53 Å, and lies 0.7 Å off the site.", "At a charge of 0 a carrier has a wide orbital, which in so small a cell gains up to 0.09 eV too much by exchange with itself, so it may be bound that much less.", "The remaining notes are on the crystal's structure and ground state.", "At its size, the gap in r²SCAN+rVV10 is typically 20 to 40% too narrow, by our tests, and can be under half the real one."]}, "run_times": {"this_property": ["Our DFT code, r²SCAN single point, 2 runs (24 atoms): 18 s (32 k-points) and 41 s (108 k-points) on 4 vCPUs (AMD EPYC 9R45).", "Our DFT code, r²SCAN single point with band energies (24 atoms, 32 k-points, bands at 40 k-points): 27 s on 16 vCPUs (AMD EPYC).", "Our DFT code, r²SCAN single point with band energies, 3 runs (24 atoms): from 33 s (32 k-points, bands at 8 k-points) to 36 s (75 k-points, bands at 4 k-points) on 4 vCPUs (AMD EPYC), summing to 1.7 min.", "Our DFT code, HSE06 single point with band energies (24 atoms, 32 k-points, bands at 2 k-points): 2.4 min on 32 vCPUs (AMD EPYC).", "Our DFT code, r²SCAN DFPT Γ-point phonons, permittivity and Born charges with their ground state (24 atoms, 75 k-points, further k-points of its own for the field's response): 4.9 min on 16 vCPUs (AMD EPYC).", "pydefect, finite-size charge corrections, 11 runs: 2 to 4 s each on 4 vCPUs (AMD EPYC), summing to 30 s.", "Its runs, timed or not, include those on the perfect crystal, and the semilocal search for the defect's structures."]}}